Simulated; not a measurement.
{"formula": "Cu2MgSiSe2S2", "space_group": "Fmm2", "property": "point defect", "of": {"defect": "S vacancy"}, "method": {"name": "HSE06 supercell at one k-point, with the atoms held where r²SCAN left them after a search in PBEsol, and corrected for its size", "program": "VASP 6.6.1, with our DFT code for the band gap and the permittivities, and pydefect 0.10.1 for the correction", "known_error": "Seven anion vacancies' levels were 0.5 eV from measured ones on average."}, "notes": ["Charges from +2 to −2 were calculated, in a supercell of 48 atoms whose images lie 10.2 Å apart. There, at one mean-value k-point, away from Γ, VASP relaxed 15 defect structures with PBEsol, and then, with r²SCAN, the best at each charge that the defect held. A relaxation stops, often at its first step in the second functional, once it is predicted to gain under 4 meV more in the first or 8 meV in the second, and that gain is counted. One that runs out of steps may have up to 50 meV left. The size correction (after Kumagai and Oba) uses a static permittivity of 8.5 to 8.9 by axis.", "The remaining notes are on the crystal's structure and ground state.", "r²SCAN puts Cu's and Ag's filled d levels too high, so such a compound's gap is typically 0.6 to 1.1 eV too narrow, and can close."], "caution": "Some of these results are doubtful; see the notes after them.", "values": {"host_band_gap_eV": 2.41, "stable_charges": [2, 0, -1, -2], "transition_levels": [{"charges": "+2/0", "above_valence_band_eV": 0.54, "below_conduction_band_eV": 1.87}, {"charges": "0/-1", "above_valence_band_eV": 1.89, "below_conduction_band_eV": 0.52}, {"charges": "-1/-2", "above_valence_band_eV": 2.13, "below_conduction_band_eV": 0.28}]}, "structure": {"cell": {"a": 7.811, "b": 7.832, "c": 10.548}, "sites": [["Cu", "8b", 0.25, 0.25, 0], ["Mg", "4a", 0, 0, 0.2234], ["Si", "4a", 0, 0, 0.7328], ["Se", "8c", 0, 0.2318, 0.864], ["S", "8d", 0.2214, 0, 0.6101]], "relaxed_in": "r²SCAN", "starting_structure": "a calculated one from the Open Quantum Materials Database"}, "ground_state": {"method": "r²SCAN", "program": "our DFT code", "energy_above_hull_meV_per_atom": 25, "magnetic_order": "none"}, "notes_on_the_results": {"notes": ["VASP then ran HSE06 on five of the defect's structures and on the perfect cell, with the atoms held. Those are the states that were stable in r²SCAN or might become so, and the hybrid hasn't tested any other charge. The valence-band top is the perfect cell's highest level, moved by r²SCAN's step from its k-point to the true top, and the gap of 2.4 eV is HSE06's by our DFT code.", "As the Fermi level rises through the gap, the defect's charge goes from +2 to 0, then −1, then −2. (+2/0) lies 0.54 eV above the valence-band top and 1.87 eV below the conduction-band bottom. It takes more than one electron at once (negative U), and there the charge +1 lies 0.28 eV higher. (0/−1) lies 1.89 eV above the valence-band top and 0.52 eV below the conduction-band bottom. (−1/−2) lies 2.13 eV above the valence-band top and 0.28 eV below the conduction-band bottom.", "Counting from the valence-band top, the study from r²SCAN's energies, in the same gap, has (+2/0) at 0.62 eV; (0/−1) at 1.82 eV; (−1/−2) at 2.08 eV.", "At a charge of +2, one Mg atom nearby moves 1.5 Å away from the site, and then has 2 S at 2.43 to 2.95 Å, 2 Se at 2.54 Å and 2 Cu at 2.80 to 2.88 Å. At a charge of 0, its nearest Si (at first 2.16 Å away) moves about 0.35 Å inwards, its 2 nearest Cu (at first 2.29 Å away) move by up to 0.7 Å outwards and 0.7 Å inwards, and its nearest Mg (at first 2.48 Å away) moves about 0.15 Å inwards. At a charge of −1, with one unpaired electron and 62% of the atoms' spin on two Cu, one Si and one Mg, one Cu atom nearby moves 1.5 Å towards the site, and then has 1 Si at 2.35 Å, 1 Cu at 2.48 Å and 1 Mg at 2.70 Å. At a charge of −2, one Cu atom nearby moves 2.1 Å, into the empty site, and then has 1 Si at 2.22 Å, 1 Cu at 2.32 Å and 1 Mg at 2.54 Å.", "That near the conduction-band bottom, and at so high a charge, (−1/−2) may not lie in the gap at all, given the error of the correction for the cell's size.", "At a charge of −2 it has in effect become Cu on S's site beside a vacancy of Cu. No barrier to that change was calculated, so a plain vacancy may persist, with other levels. Only the nearest neighbours are listed, so longer bonds may be left out.", "HSE06 often makes so wide a gap too narrow, by a few tenths of an eV or, in the widest, by over 2 eV, so levels may lie further from one edge or both than is given, and one just inside the true gap may be missed."]}, "run_times": {"this_property": ["Our DFT code, r²SCAN single point (8 atoms, 4×4×4 k-mesh): 8 s on 4 vCPUs (AMD EPYC).", "Our DFT code, HSE06 single point with band energies (8 atoms, 4×4×4 k-mesh, bands at 3 k-points): 46 s on 16 vCPUs (AMD EPYC).", "Our DFT code, r²SCAN single point with band energies (8 atoms, 128 k-points, bands at 4 k-points): 9 s on 4 vCPUs (AMD EPYC).", "Our DFT code, r²SCAN DFPT Γ-point phonons, permittivity and Born charges with their ground state (8 atoms, 96 k-points, further k-points of its own for the field's response): 42 s on 16 vCPUs (AMD EPYC).", "pydefect, finite-size charge corrections, 18 runs: 2 to 3 s each on 4 vCPUs (AMD EPYC), summing to 50 s.", "Its runs, timed or not, include those on the perfect crystal, and the semilocal search for the defect's structures."]}}